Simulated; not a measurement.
{"formula": "CaAgAu", "space_group": "Pnma", "property": "Mössbauer parameters", "of": {"nucleus": "197Au"}, "method": {"name": "r²SCAN", "program": "dft", "known_error": "Those of linear gold(I) were 11 to 38% too small, and those of square-planar gold(III) up to 1.9 mm/s off, most of all where the measured one is near zero."}, "notes": ["Spin–orbit coupling is left out, which can move the gradients at and beside Au. In our tests it moved some heavy elements' by next to nothing, and Bi's in Bi₂Se₃ by over half.", "Where the asymmetry is near 1, the signs and Vzz's axis say little.", "The line was fitted to shifts from −1.47 to +2.45 mm/s, so one outside that range may be further off."], "caution": "The crystal's structure or ground state is in some doubt; see the notes after the results.", "structure": {"cell": {"a": 7.28, "b": 4.283, "c": 8.611}, "sites": [["Ca", "4c", 0.0454, 0.25, 0.1869], ["Ag", "4c", 0.1343, 0.25, 0.562], ["Au", "4c", 0.2469, 0.25, 0.8752]], "relaxed_in": "r²SCAN", "starting_structure": "a guess, made by putting other elements into another crystal's structure, and relaxing or resizing it with learned potentials"}, "values": {"sites": {"Au": {"isomer_shift_mm_per_s": null, "quadrupole_splitting_mm_per_s": 2.24, "Vzz_1e21_V_per_m2": 18.3, "asymmetry": 0.99}}}, "ground_state": {"method": "r²SCAN", "program": "dft", "energy_above_hull_meV_per_atom": 0, "magnetic_order": "none"}, "notes_on_the_results": {"notes": ["The parameters are for atoms at rest. Velocities are for the γ ray of 77.3 keV. The splitting has the sign of eQVzz, for the ground level's tabulated quadrupole moment Q of +547 mb (Stone, IAEA, INDC(NDS)-0833, 2021).", "At Au the isomer shift comes out as +5.91 mm/s.", "At Au the asymmetry is so near 1 that the quadrupole splitting and Vzz have no sign.", "By Löwdin's projections in the DFT code, Au's d orbitals hold 9.74 electrons, and dxy + dx²−y² − (dxz + dyz)/2 − dz² is +0.01, with z along the axis of Vzz. These counts move charge from anions to cations, so they compare only between sites with like neighbours, and to about 0.03 electron. A positive imbalance makes Vzz more positive, but uneven p orbitals, which aren't counted, often outweigh it.", "The isomer shift is against a source in Pt, from the density at the nucleus by a straight line that is fitted to the measured shifts of 12 sites. It misses those by nearly a fifth of their range, so the shift isn't given as a value.", "The remaining notes are on the crystal's structure and ground state.", "Learned potentials relaxed some other structures of this formula and put them higher, and DFT didn't calculate them, so one may still be lower."]}, "run_times": {"this_property": ["r²SCAN single point with electric field gradients (12 atoms, 720 k-points): 2.9 min on 4 vCPUs (Intel Xeon).", "r²SCAN single point with electric field gradients on a coarser k-mesh as a check (12 atoms, 320 k-points): 33 s on 4 vCPUs (Intel Xeon).", "r²SCAN single point (12 atoms, 320 k-points): 50 s on 4 vCPUs (AMD EPYC).", "Together these used 17 vCPU-minutes."]}}